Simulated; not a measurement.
{"conductor": "TiN (rock salt)", "space_group": "Fm-3m (225)", "shape": "a free-standing wire along [111]", "atoms_in_the_bare_cut's_repeat": "Ti12N12", "nominal_diameter_nm_at_r²SCAN's_lattice": 0.63, "series": ["The wires of TiN (rock salt) along [111]"], "about": "The ballistic conductance counts the channels that are open along the current, with the atoms at rest. It's the most that this perfect periodic structure could pass, with ideal contacts, and isn't a resistivity: a real line conducts far less once it's longer than a mean free path, and roughness can scatter its surface's states most.", "method": "Plane-wave PAW DFT in VASP, in r²SCAN, PBEsol and RPBE, at 450 eV, with the datasets N and Ti_pv, about 11 Å of vacuum and no dipole correction. The structure is r²SCAN's, and in PBEsol and RPBE it's scaled evenly to that method's own bulk volume, without being relaxed again. The self-consistent run, which gives the work function, has a Gaussian smearing of 0.06 eV, and k-points that span 60 Å or more. In its fixed potential we took the bands and their slopes at 25 k-points in r²SCAN, on a mesh that is 3 times as fine near the Fermi level. Our own script then continued each level linearly across its cell of that mesh, found the chemical potential at 300 K, and averaged the number of open channels over the electrons' energies. The bulk's values are calculated likewise, along the same direction. The nominal diameter and cross-section are those of a cylinder that holds the conductor's atoms at the bulk's mean volume for an atom. The excess energy is at 0 K, over as much of the bulk crystal as its atoms make. 1 fΩ m² is 10⁻¹⁵ Ω m², and one quantum is 77.5 µS.", "structure_found_by": "Of the round cuts of about this diameter through the crystal, we took the one that breaks the fewest bonds for its girth and keeps near the formula, by a count of bonds and not by DFT. It keeps r²SCAN's bulk lattice along its axis, in the shortest repeat. PBEsol relaxed all its atoms, both as cut and from a shaken start with no symmetry. The shaken one ended no lower, to within 8 meV, so r²SCAN then relaxed the other. Longer repeats and other packings weren't searched, so it needn't be the lowest form, and a real wire might reconstruct or break up. r²SCAN's relaxation has 0.1 eV of smearing, and k-points that span 40 Å or more. With those it also tried a start with parallel moments and one with mixed signs. The cell is 0.335 eV lower with moments, so it was relaxed again with them. r²SCAN's final run at that structure had a largest moment of 0.45 μB and a conductance along [111] of 0.62 per fΩ m². Another start ended in a different state, 24.0 meV higher, with a largest moment of 0.39 μB. We then relaxed the wire once more from that start, with k-points that span 150 Å and the final run's smearing, and with each stage taking the last one's density. On those k-points it ended 46 meV below the earlier structure, which wasn't relaxed again, and on the final run's it lay 47 meV below the first state. The results are all at this last structure, where the other methods start from its moments, and take a start from larger ones only if it ends over 3 meV lower. Another magnetic order may be lower still.", "tests": "Our sums gave free electrons' exact conductance within 1% in one, two and three dimensions, but they can miscount at a node or a small gap, usually upwards, unless the mesh there is very fine. Several metals' bulk conductances are within about 1% of those that a second code, our DFT code, gave by another method, and CoSi's and CuAl2's within 3%. A finer mesh moved most tested bulks' by at most about 1%. In six wires, of Cu, Ru, Mo, NiAl, CoSi and NbAs, a cutoff of 600 eV, 5 Å more vacuum or denser k-points in the self-consistent run moved r²SCAN's conductance by at most 1.3%, its excess energy by 0.2% and its work function by 0.09 eV (2%). Two other settings matter more. ", "lab_check": "The conductance hasn't been checked against measurements. The work functions missed our check, on 24 clean faces of ten elements, in films of 1.5 nm or more, against Derry, Kern and Worth's recommended values (as arXiv:1902.07811 quotes them). On average r²SCAN's were 0.28 eV (5.9%) off, PBEsol's 0.20 eV (4.2%) and RPBE's 0.41 eV (8.7%), mostly too low, where our mark was 5%. Their changes between faces were 38 to 43% off, against a mark of 35%, though about 89% had the right sign.", "doubts": ["Some of these results are doubtful; see the notes after them."], "results": {"r²SCAN": {"ballistic_conductance_along": {"[111]": {"in_quanta_of_2e2_over_h": 1.51, "per_area_of_the_cross_section_per_fOhm_m2": 0.376, "the_bulk's_per_fOhm_m2": 1.32, "over_the_bulk's": 0.286, "quanta_with_the_chemical_potential_shifted_by_eV": {"-0.2": 1.24, "-0.1": 1.23, "+0.1": 2.06, "+0.2": 2.16}, "percent_in_the_up_spin": 34, "conductivity_over_the_bulk's_if_all_states_had_one_lifetime": 0.113}}, "density_of_states_at_the_chemical_potential_per_eV_and_atom_of_the_conductor": 0.249, "the_bulk's_density_of_states": 0.409, "work_function_eV": 3.28, "excess_energy_eV_per_atom": 1.183, "excess_energy_per_nominal_surface_J_m2": 3.14, "moments_in_the_atoms'_spheres_muB": {"least": -0.3, "most": 0.42, "sum": 0.52}}, "PBEsol": {"lengths_scaled_by": 0.9933, "ballistic_conductance_along": {"[111]": {"in_quanta_of_2e2_over_h": 1.4, "per_area_of_the_cross_section_per_fOhm_m2": 0.355, "the_bulk's_per_fOhm_m2": 1.33, "over_the_bulk's": 0.266, "quanta_with_the_chemical_potential_shifted_by_eV": {"-0.2": 1.35, "-0.1": 1.15, "+0.1": 1.86, "+0.2": 1.52}, "percent_in_the_up_spin": 38, "conductivity_over_the_bulk's_if_all_states_had_one_lifetime": 0.0739}}, "density_of_states_at_the_chemical_potential_per_eV_and_atom_of_the_conductor": 0.41, "the_bulk's_density_of_states": 0.404, "work_function_eV": 3.18, "excess_energy_eV_per_atom": 1.2, "excess_energy_per_nominal_surface_J_m2": 3.23, "moments_in_the_atoms'_spheres_muB": {"least": -0.18, "most": 0.31, "sum": 0.45}}, "RPBE": {"lengths_scaled_by": 1.0095, "ballistic_conductance_along": {"[111]": {"in_quanta_of_2e2_over_h": 1.46, "per_area_of_the_cross_section_per_fOhm_m2": 0.358, "the_bulk's_per_fOhm_m2": 1.29, "over_the_bulk's": 0.278, "quanta_with_the_chemical_potential_shifted_by_eV": {"-0.2": 0.903, "-0.1": 1.14, "+0.1": 2.08, "+0.2": 1.65}, "percent_in_the_up_spin": 36, "conductivity_over_the_bulk's_if_all_states_had_one_lifetime": 0.0921}}, "density_of_states_at_the_chemical_potential_per_eV_and_atom_of_the_conductor": 0.348, "the_bulk's_density_of_states": 0.44, "work_function_eV": 3.14, "excess_energy_eV_per_atom": 0.964, "excess_energy_per_nominal_surface_J_m2": 2.51, "moments_in_the_atoms'_spheres_muB": {"least": -0.22, "most": 0.36, "sum": 0.48}}}, "agreement_on_the_conductance_per_area": {"[111]": {"range_across_methods_as_percent_of_their_mean": 6, "it_is": "below the bulk's in every method"}}, "inside_the_wire": {"about": "In r²SCAN. The shares of the conductance along [111] weigh each state by its projections on the atoms' spheres, which favour d orbitals.", "a_bond_joins_atoms_of_the_ideal_cut_within_A": 2.54, "percent_of_the_bulk's_bonds_lost": 33, "mean_change_in_a_bond's_length_percent": -4.6, "widest_distance_across_between_nuclei_A": 4.9, "percent_of_atoms_that_lost_a_bond": 75, "percent_of_the_conductance_on_those": 77}, "structure_in_r²SCAN": {"repeat_A": [[7.3346, 0.0, 0.0]], "currents'_directions": {"[111]": [1.0, 0.0, 0.0]}, "atoms_A": [["Ti", -0.015, 3.158, 6.516], ["N", 3.666, 3.188, 6.557], ["Ti", 4.898, 4.08, 8.136], ["N", 1.229, 4.072, 8.08], ["Ti", 2.444, 4.995, 6.53], ["N", 6.112, 4.965, 6.536], ["Ti", 2.436, 2.468, 7.995], ["N", 6.101, 2.321, 8.061], ["Ti", 4.864, 4.006, 5.218], ["N", 1.196, 4.109, 5.072], ["Ti", 5.009, 1.652, 6.623], ["N", 1.36, 1.67, 6.479], ["Ti", 2.29, 2.514, 5.187], ["N", 5.963, 2.344, 5.245], ["Ti", 0.023, 5.623, 8.048], ["N", 3.7, 5.817, 8.015], ["Ti", 0.135, 5.759, 5.259], ["Ti", -0.13, 3.195, 9.348], ["N", 3.81, 5.744, 5.176], ["N", 3.525, 3.413, 9.458], ["Ti", 4.769, 6.47, 6.492], ["N", 1.084, 6.528, 6.554], ["Ti", 2.608, 4.959, 9.337], ["N", 6.268, 4.748, 9.472]], "their_moments_muB": [0.05, -0.03, 0.0, 0.0, -0.02, 0.01, 0.42, -0.02, 0.3, -0.01, 0.34, -0.03, 0.35, -0.03, -0.25, 0.02, -0.22, 0.17, 0.01, 0.02, -0.28, 0.02, -0.3, 0.0]}, "notes_on_the_results": {"doubts": ["In PBEsol the structure from r²SCAN's first relaxation is over 10 meV lower than this one, and has a conductance that differs by over a tenth. So any agreement between the methods rests on this structure.", "It has moments in r²SCAN, unlike the bulk in these runs. r²SCAN tends to overestimate a metal's moments, so they may be too large or spurious.", "In r²SCAN two starts ended in different states of the spins, and this is the lowest that we found."]}, "run_times": ["r²SCAN relaxation of a bulk crystal, in VASP, 2 runs (2 atoms): 19 to 41 s each on 16 vCPUs (AMD EPYC).", "r²SCAN bands of a bulk crystal, in VASP (2 atoms): 343 s on 16 vCPUs (Intel Xeon).", "PBEsol relaxation of a bulk crystal, in VASP, 2 runs (2 atoms): 12 to 13 s each on 16 vCPUs (AMD EPYC, Intel Xeon).", "PBEsol bands of a bulk crystal, in VASP (2 atoms): 87 s on 16 vCPUs (Intel Xeon).", "RPBE relaxation of a bulk crystal, in VASP, 2 runs (2 atoms): 11 to 15 s each on 16 vCPUs (AMD EPYC, Intel Xeon).", "RPBE bands of a bulk crystal, in VASP (2 atoms): 105 s on 16 vCPUs (Intel Xeon).", "PBEsol relaxation of a wire, in VASP, 2 runs (24 atoms): 444 to 570 s each on 32 vCPUs (AMD EPYC).", "r²SCAN relaxation of a wire, in VASP, 2 runs (24 atoms): 405 to 733 s each on 32 vCPUs (AMD EPYC, Intel Xeon).", "r²SCAN single point of a wire, in VASP, 7 runs (24 atoms): 302 to 1,219 s each on 32 vCPUs (AMD EPYC, Intel Xeon).", "r²SCAN relaxation of a wire, in VASP, which ended unfinished (24 atoms): 1,010 s on 32 vCPUs (Intel Xeon).", "r²SCAN bands of a wire, in VASP (24 atoms): 1,815 s on 32 vCPUs (AMD EPYC).", "r²SCAN single point of a bulk crystal, in VASP (2 atoms): 54 s on 16 vCPUs (AMD EPYC).", "PBEsol bands of a wire, in VASP, 2 runs (24 atoms): 1,082 to 1,087 s each on 32 vCPUs (AMD EPYC).", "PBEsol single point of a wire, in VASP, 2 runs (24 atoms): 251 to 294 s each on 32 vCPUs (AMD EPYC, Intel Xeon).", "PBEsol single point of a bulk crystal, in VASP (2 atoms): 20 s on 16 vCPUs (AMD EPYC).", "RPBE bands of a wire, in VASP, 2 runs (24 atoms): 1,504 to 1,553 s each on 32 vCPUs (AMD EPYC, Intel Xeon).", "RPBE single point of a wire, in VASP, 2 runs (24 atoms): 289 to 367 s each on 32 vCPUs (AMD EPYC).", "RPBE single point of a bulk crystal, in VASP (2 atoms): 24 s on 16 vCPUs (AMD EPYC).", "r²SCAN relaxation and then bands of a wire, in VASP (24 atoms): 10,275 s on 32 vCPUs (Intel Xeon)."]}